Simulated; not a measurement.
{"formula": "LaNiIrO6", "space_group": "P312", "property": "phonon spectrum", "method": {"name": "harmonic phonons by finite displacements in r²SCAN+U", "program": "Our DFT code for the forces and phonopy 4.13 for the interpolation, with our own scripts for the force constants and sums", "known_error": "In our tests of r²SCAN, 11 of 136 crystals with a measured structure had an imaginary mode, and in 7 crystals whose lowest mode was at 20i to 73i cm⁻¹, VASP's lay within 9 cm⁻¹ of it."}, "notes": ["The force constants are from frozen waves at 6 distinct wavevectors, on a superlattice that is at least 10 Å across.", "Its magnetic state has less symmetry than its space group, as has any distortion that comes with it, which can split modes, and where it makes two kinds of one named point, the softer is listed.", "The LO–TO splitting is from Born charges and ε∞ found by perturbation theory in our DFT code with PBEsol+U, on the crystal as relaxed in PBEsol+U, with a U of 2.5 eV on Ir and 6.2 eV on Ni, so the longitudinal modes and the highest frequency are less sure than the rest.", "The zone's boundary is listed only where a wave doubles the cell.", "The dispersion's lines are in the reciprocal axes of the conventional cell, and run from Γ up to the wave that doubles the primitive cell. A point with * is interpolated, which is least sure for the lowest branches, and can make a real mode imaginary. At ζ = 0 the longitudinal modes have their shift for that direction. The moments make some equivalent directions unlike. Each line is only one of those, and its indices don't say which.", "A negative frequency is an imaginary one.", "The values leave out spin–orbit coupling.", "The remaining notes are on the crystal's structure and ground state.", "With spin–orbit coupling a gap in r²SCAN+U is usually too narrow, so it needn't be nearer the real one than the gap without.", "The magnetic orders were compared without spin–orbit coupling, which is strong on Ir, and can change which is lowest.", "r²SCAN+U can choose the wrong magnetic order, or give one to a crystal that really has none."], "caution": "Some of these results are doubtful; see the notes after them.", "structure": {"cell": {"a": 5.102, "c": 5.193}, "sites": [["La", "1a", 0, 0, 0], ["Ni", "1d", "1/3", "2/3", 0.5], ["Ir", "1f", "2/3", "1/3", 0.5], ["O", "6l", 0.3718, 0.0044, 0.7056]], "relaxed_in": "r²SCAN+U (U = 2.4 eV on Ni)", "starting_structure": "a calculated one from the Alexandria database"}, "values": {"has_imaginary_modes": true, "most_imaginary_frequency_cm-1": -54, "most_imaginary_at": "M", "highest_frequency_cm-1": 738, "optical_frequencies_at_gamma_cm-1": [67, 112, 113, 145, 190, 219, 236, 259, 292, 304, 311, 330, 351, 433, 438, 469, 527, 536, 543, 569, 599, 611, 614, 738], "frequencies_at_zone_boundary_cm-1": {"M": [-54, 63, 97, 108, 111, 146, 158, 164, 226, 248, 249, 286, 297, 319, 343, 344, 440, 468, 476, 526, 530, 559, 590, 601, 602, 666, 715], "L": [-26, 67, 86, 96, 122, 144, 160, 167, 220, 237, 256, 269, 292, 309, 342, 363, 443, 451, 467, 527, 556, 567, 585, 608, 615, 670, 705], "A": [54, 71, 87, 88, 103, 131, 174, 196, 200, 231, 282, 290, 300, 311, 324, 356, 442, 456, 467, 520, 536, 572, 577, 591, 595, 707, 716]}, "dispersion_cm-1": {"(ζ, 0, 0)": {"ζ = 0": [0, 0, 0, 94, 113, 120, 145, 191, 219, 237, 262, 293, 305, 311, 331, 351, 434, 458, 469, 527, 541, 563, 583, 599, 612, 628, 738], "ζ = 1/24*": [-4, 11, 19, 93, 113, 120, 145, 192, 219, 238, 261, 294, 303, 312, 330, 351, 435, 458, 469, 527, 541, 563, 584, 599, 612, 629, 738], "ζ = 1/4*": [30, 59, 76, 95, 110, 122, 139, 188, 224, 240, 267, 282, 298, 311, 327, 359, 439, 457, 468, 526, 545, 560, 592, 605, 612, 647, 729], "ζ = 1/2": [48, 56, 93, 97, 118, 140, 147, 164, 229, 241, 268, 281, 293, 309, 333, 361, 443, 452, 469, 525, 550, 559, 591, 607, 618, 682, 707]}, "(ζ, ζ, 0)": {"ζ = 0": [0, 0, 0, 76, 113, 125, 145, 191, 219, 236, 260, 294, 306, 311, 331, 351, 437, 463, 474, 528, 540, 550, 583, 599, 611, 633, 738], "ζ = 1/8*": [-20, 44, 66, 86, 112, 123, 139, 201, 217, 237, 271, 282, 303, 314, 329, 351, 440, 465, 471, 526, 539, 555, 588, 599, 611, 643, 732], "ζ = 1/3*": [51, 69, 92, 111, 118, 121, 152, 180, 216, 250, 272, 283, 298, 313, 322, 356, 445, 458, 469, 528, 539, 567, 576, 595, 647, 669, 703], "ζ = 1/2": [48, 56, 93, 97, 118, 140, 147, 164, 229, 241, 268, 281, 293, 309, 333, 361, 443, 452, 469, 525, 550, 559, 591, 607, 618, 682, 707]}, "(0, 0, ζ)": {"ζ = 0": [0, 0, 0, 67, 112, 136, 152, 196, 219, 244, 274, 292, 304, 311, 330, 351, 433, 449, 469, 527, 536, 554, 569, 610, 614, 645, 738], "ζ = 1/4*": [37, 44, 73, 80, 104, 135, 160, 198, 208, 237, 273, 297, 302, 311, 326, 353, 437, 452, 468, 523, 536, 560, 573, 601, 606, 668, 734], "ζ = 1/2": [54, 71, 87, 88, 103, 131, 174, 196, 200, 231, 282, 290, 300, 311, 324, 356, 442, 456, 467, 520, 536, 572, 577, 591, 595, 707, 716]}}, "density_of_states": {"bin_width_cm-1": 40, "percent_of_modes": [1, 7, 10, 6, 4, 6, 7, 9, 6, 1, 1, 10, 0, 8, 7, 7, 3, 3, 1], "percent_imaginary": 0.6}, "mean_frequency_cm-1": null, "zero_point_energy_meV_per_atom": null, "vibrational_entropy_J_per_K_mol_atoms": null, "isochoric_heat_capacity_J_per_K_mol_atoms": null}, "ground_state": {"method": "r²SCAN+U", "program": "our DFT code", "energy_above_hull_meV_per_atom": 42, "magnetic_order": "antiferromagnetic", "kind_of_order_is_decided_in_this_method": false}, "notes_on_the_results": {"notes": ["There are imaginary modes at 3 of the 6 wavevectors that were calculated. The lowest calculated mode is 54i cm⁻¹ at M. It has 35% of its kinetic energy on La, 31% on O and 31% on Ir. O moves furthest. So the crystal would distort at 0 K, unless zero-point motion prevents it. Heat can make such a structure stable, which harmonic phonons can't show.", "The optical frequencies at Γ are without the shift of the longitudinal modes, which takes none above the highest.", "The sums over the modes don't count as values, since they need every mode to be real. With every imaginary mode, which is 0.6% of all, taken as a real one of the same size, the sums over the zone give a mean frequency of 346 cm⁻¹, a zero-point energy of 64.4 meV per atom, and at 298 K an entropy of 21.5 and a heat capacity of 19.2 J/(K·mol of atoms). The lowest gap in the spectrum runs from 370 to 433 cm⁻¹.", "The forces are those of its calculated antiferromagnetic order at 0 K.", "The remaining notes are on the crystal's structure and ground state.", "The magnetic order is undecided, since the states that were compared may fill their orbitals differently.", "In its magnetic order, a distortion strains the crystal by up to 1.6% and shifts atoms by up to 0.06 Å, which is averaged out in the structure that is given.", "The crystal has moments on Ir, which has no U, and in our tests on such compounds the gap in r²SCAN+U was typically a third of HSE06's."]}, "run_times": {"this_property": ["Our DFT code, r²SCAN+U single point, 128 runs (spin-polarised): from 29 s (18 atoms, 240 k-points) to 3.1 min (36 atoms, 120 k-points) on 16 vCPUs (AMD EPYC), summing to 3.0 h.", "Our DFT code, PBEsol+U single point, 12 runs (18 atoms, spin-polarised): from 11 s (24 k-points, light settings) to 30 s (48 k-points) on 4 vCPUs (AMD EPYC), summing to 4.1 min.", "Our DFT code, PBEsol+U single point, 2 runs (18 atoms, spin-polarised): 21 s (168 k-points) and 29 s (192 k-points) on 16 vCPUs (AMD EPYC).", "Our DFT code, PBEsol+U search for the lowest filling of the orbitals, 2 runs (18 atoms, 12 k-points, spin-polarised, light settings): 10 to 57 s each on 4 vCPUs (AMD EPYC).", "Our DFT code, PBEsol+U relaxation (18 atoms, 90 k-points, spin-polarised, 8 steps): 26 s on 16 vCPUs (AMD EPYC).", "Our DFT code, PBEsol+U single point with band energies, 3 runs (18 atoms, 168 k-points, spin-polarised): from 12 s (bands at 11 k-points) to 56 s (bands at 201 k-points) on 16 vCPUs (AMD EPYC), summing to 88 s.", "Our DFT code, PBEsol+U DFPT permittivity and Born charges with their ground state (18 atoms, 168 k-points, further k-points of its own for the field's response, spin-polarised): 2.1 min on 16 vCPUs (AMD EPYC).", "phonopy, phonon spectrum and thermal properties from given force constants (9 atoms): 4 s on 4 vCPUs (AMD EPYC).", "phonopy, phonon density of states from given force constants (9 atoms): 2 s on 4 vCPUs (AMD EPYC).", "phonopy, phonon dispersion from given force constants (9 atoms): 1 s on 4 vCPUs (AMD EPYC).", "Together these used 49 vCPU-hours."]}}